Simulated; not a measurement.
{"formula": "Li2W2O7", "space_group": "P-1", "property": "point defect", "of": {"defect": "Ta on W's site", "site": ["W", "2i", 0.1873, 0.9507, 0.8354]}, "method": {"name": "r²SCAN supercell at one k-point, searched from several starting structures in PBEsol, relaxed in VASP, given its energies by single points in our DFT code, corrected for its size, and set against HSE06's band edges", "program": "VASP 6.6.1 for the supercells' structures, with our DFT code for their energies, our DFT code for the band edges and the permittivity, and pydefect 0.10.1 for the correction", "known_error": "Twenty-four acceptors' levels were 0.26 eV from measured ones on average, and mostly too deep; formation energies were 0.5 eV off for Schottky and Frenkel pairs, nearly all in halides, and a like calculation of neutral oxygen vacancies was 0.8 eV off. All those tests but the oxygen vacancies' had VASP's energies for the supercells, and not our DFT code's. The cells weren't relaxed again in our DFT code, which would usually change the energies only slightly. A capture's relaxation and emission peak are more sensitive to that."}, "notes": ["Where Ta has a partly filled d or f shell, its levels are less sure, since r²SCAN misplaces such a shell.", "Spin–orbit coupling is left out, though it is strong in the 5d shell of Ta, so any level or spin that involves that shell is less sure.", "The remaining notes are on the crystal's structure and ground state.", "In a wide-gap oxide of Ti, V, Nb, Ta, Mo or W, the gap in r²SCAN is typically 0 to 15% below the measured edge of absorption, by our tests."], "caution": "Some of these results are doubtful; see the notes after them.", "values": {"host_band_gap_eV": 5.11, "stable_charges": [2, 1, -1], "further_charges_may_be_stable": true, "transition_levels": [{"charges": "+2/+1", "above_valence_band_eV": 0.79, "below_conduction_band_eV": 4.32}, {"charges": "+1/-1", "above_valence_band_eV": 1.38, "below_conduction_band_eV": 3.73}], "formation_energy_with_fermi_level_at_valence_band_top_eV": {"+2": 0.09, "+1": null, "0": 2.36, "-1": 3.65}, "formation_energy_with_fermi_level_in_mid_gap_eV": 1.09, "growth_for_these_energies": {"favours_the_defect": "most", "chemical_potentials_from_elements_at_0_K_eV": {"Ta": -8.18, "W": -5.99}, "in_equilibrium_with": ["O₂ gas at 1000 K and 1 bar", "solid Li₂WO₄ from the Materials Project", "solid LiTaWO₆ from our own calculations"]}, "unpaired_electrons": {"+2": 1, "+1": null, "-1": 0}, "capture_of_a_carrier": {"charge_before": 0, "captures": "electron", "zero_phonon_line_eV": 3.83, "relaxation_energy_eV": null, "mean_phonon_energy_meV": null, "huang_rhys_factor": null, "classical_barrier_to_nonradiative_capture_eV": null, "emission_peak_if_radiative_eV": null, "emission_width_at_300_K_eV": null}}, "structure": {"cell": {"a": 5.06, "b": 7.049, "c": 8.33, "alpha": 69.66, "beta": 77.44, "gamma": 84.82}, "sites": [["Li", "2i", 0.3093, 0.2394, 0.4046], ["Li", "2i", 0.1409, 0.5024, 0.7666], ["W", "2i", 0.1873, 0.9507, 0.8354], ["W", "2i", 0.3017, 0.7466, 0.3221], ["O", "2i", 0.0497, 0.1063, 0.6323], ["O", "2i", 0.0799, 0.7118, 0.8679], ["O", "2i", 0.1801, 0.9144, 0.0749], ["O", "2i", 0.1789, 0.5217, 0.3201], ["O", "2i", 0.3553, 0.6868, 0.5362], ["O", "2i", 0.3529, 0.2522, 0.7999], ["O", "2i", 0.4607, 0.0623, 0.266]], "relaxed_in": "r²SCAN", "starting_structure": "a calculated one from the Materials Project"}, "ground_state": {"method": "r²SCAN", "program": "our DFT code", "energy_above_hull_meV_per_atom": 0, "magnetic_order": "none"}, "notes_on_the_results": {"notes": ["Charges from +3 to −1 were calculated, in a supercell of 88 atoms whose images lie 9.6 Å apart. There, at one mean-value k-point, away from Γ, VASP relaxed 19 defect structures with PBEsol, and then, with r²SCAN, the best at each charge that the defect held. A relaxation stops, often at its first step in the second functional, once it is predicted to gain under 4 meV more in the first or 8 meV in the second, and that gain is counted. One that runs out of steps may have up to 50 meV left. The size correction (after Kumagai and Oba) uses a static permittivity of 5.9 to 11.6 by axis. Of two sites it is on the one that is lowest at a charge of −1, by 0.33 eV in PBEsol. Its other charges were started only there, and on another site its levels may differ.", "Aligned by the mean electrostatic potential, HSE06's valence-band top lies 0.71 eV below r²SCAN's, and its conduction-band bottom 0.43 eV above r²SCAN's, whose gap is 3.96 eV with the supercell's settings. These values leave out spin–orbit coupling, which narrows the ground state's gap by 0.03 eV. Unless it is said below, a deep level stays put while those edges move, so its depth changes by that edge's shift.", "The formation energies and levels are from single points in our DFT code with r²SCAN, at the same k-point, on the structures that VASP relaxed: the perfect cell's and the defect's at charges of +3, +2, +1, 0 and −1. The elements' energies are our DFT code's too, as the chemical potentials are. The structures, the spins, the orbitals that decide which states count and the relaxation that follows a capture are VASP's. So are r²SCAN's own gap and band edges above, and the energy by which the perfect crystal traps a carrier, which therefore compares only roughly with the energies here.", "The level (+1/−1) takes more than one electron at once, but there the charge 0 lies 0.10 eV higher, so near that a negative U isn't shown.", "At a charge of −1, it has 5 O at 1.78 to 2.16 Å, where W had 5 O at 1.73 to 2.12 Å. At a charge of +1, it has 6 O at 1.93 to 2.03 Å, where W had 5 O at 1.73 to 2.12 Å, and lies 0.3 Å off the site, and 2 O atoms have moved 0.7 to 0.9 Å off their sites, and two O have formed a bond of 1.52 Å. At a charge of +2, with one unpaired electron and 90% of the atoms' spin on two O, it has 6 O at 1.89 to 2.19 Å, where W had 5 O at 1.73 to 2.12 Å, and lies 0.4 Å off the site, and one O atom has moved 1.1 Å off its site, and two O have formed a bond of 1.35 Å.", "At a charge of 0 the defect can capture an electron from the conduction-band bottom, which frees 3.83 eV. The energy that the atoms then give to phonons is too sensitive to the small forces that were left on the initial structure, so it isn't given, and nor is what follows from it. Any error in HSE06's gap passes into these energies. This capture is at the level (0/−1), 1.28 eV above the valence-band top and 3.83 eV below the conduction-band bottom. That isn't among the levels above, since the state at a charge of 0 misses being stable by 0.10 eV where it comes nearest. In that state, with one unpaired electron and 69% of the atoms' spin on one O, it has 6 O at 1.87 to 2.15 Å, where W had 6 O at 1.73 to 2.25 Å. Transitions within Ta's own d or f shells weren't calculated. The electron is taken from its band's edge, though by this method it first traps itself in this crystal, by 0.77 eV, which would lower the zero-phonon line by as much.", "O₂ is taken as no richer than at 1000 K and 1 bar, and all else is at 0 K. With the Fermi level less than 1.46 eV below the conduction-band bottom its energy is below zero, so it would form until it had pushed the Fermi level back.", "By this method, the last hole at a charge of +2 is bound hardly more deeply, if at all, than one that traps itself in the perfect crystal, which gains 0.91 eV with its self-interaction avoided. So it may belong or pass to the host, and that charge may not be stable. This Ta has no valence electron left to give once the defect's charge is −1, so at +1 the further holes are on the host's atoms. Only the nearest neighbours are listed, so longer bonds may be left out. In such a compound of W, HSE06's gap may be too wide as well as too narrow, and the levels' depths err with it. The edges' error also passes into the formation energies of charged states, and of those with a shallow or localised carrier.", "With two or more holes, this defect may have a lower structure than the search found, since two O atoms can then bond, and not every pair was tried. So the values that this is likeliest to change aren't given, and the others are for the structures that were found.", "The remaining notes are on the crystal's structure and ground state.", "The crystal's relaxation moved far from the starting structure."]}, "run_times": {"this_property": ["Our DFT code, r²SCAN single point (22 atoms, 45 k-points): 18 s on 4 vCPUs (AMD EPYC).", "Our DFT code, HSE06 single point with band energies (22 atoms, 24 k-points, bands at 4 k-points): 87 s on 16 vCPUs (AMD EPYC).", "Our DFT code, r²SCAN single point with band energies (22 atoms, 72 k-points, bands at 4 k-points): 10 s on 16 vCPUs (AMD EPYC).", "Our DFT code, r²SCAN DFPT Γ-point phonons, permittivity and Born charges with their ground state (22 atoms, 45 k-points, further k-points of its own for the field's response): 45 s on 16 vCPUs (AMD EPYC).", "pydefect, finite-size charge corrections, 22 runs: 2 to 4 s each on 4 vCPUs (AMD EPYC), summing to 59 s.", "Our DFT code, r²SCAN single point, 6 runs (88 atoms, 1 k-point): from 14 s to 2.9 min (spin-polarised) on 4 vCPUs (Intel Xeon), summing to 6.8 min.", "Its runs, timed or not, include those on the perfect crystal, and any on an element, but not those behind its hull of competing phases."]}}